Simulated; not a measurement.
{"material": "amorphous Ta₀.₈Hf₀.₂O₂.₄ on monolayer WSe₂", "family": "amorphous insulators on monolayer channels", "design": {"channel": "WSe2", "host": "Ta", "guest": "Hf", "share": 0.2, "nitrogen": 0}, "what": "one periodic stack of amorphous Ta₀.₈Hf₀.₂O₂.₄ and monolayer WSe₂, with two interfaces", "formula": "Hf7Ta28W12H8O88Se24", "method": "A stack is periodic, with one perfect trigonal prismatic sheet of 12 formula units between the two faces of a film of the insulator. The film was melted and quenched alone by the learned potential PET-MAD, with every mass set to 25 u, and four hydrogens on each face, which extra anions balance (two H₂O in an oxide). Restraints kept it within 21 Å, the anions apart, and each hydrogen on an anion near its face. That potential, with D3's dispersion, laid the sheet on the film and set the stack's height. Then r²SCAN+rVV10 relaxed its atoms for up to about eight steps at Γ, and r²SCAN at one other k-point lined up the sheet and the film's middle by the potentials at their atoms. The insulator's edges are medians over 6 cells of the glass alone, which PET-MAD quenched and r²SCAN relaxed. They are from PBE0 with 1/ε∞ of exact exchange, in one snapshot of PET-MAD's zero-point and 300 K vibrations. The sheet is cut from the 2H crystal, as r²SCAN+rVV10 relaxes that. Its edges are the free sheet's in HSE06, each moved as spin–orbit coupling moves r²SCAN's. The code is our DFT code, but for the crystal, the spin–orbit shifts and the glass's ε∞, which are VASP's.", "check_against_measurements": {"summary": "This method failed its check, against 20 barriers for holes by photoemission on MoS₂ and WS₂ of one or more layers. A change of insulator was 1.31 eV off (root mean square), where 0.5 was allowed and predicting no change gives 1.28. The values were 1.0 eV off, and the worst, one each of TiO₂ and ZnO, 2.5 eV. Three changes of channel on silica were 0.95 eV off, against 0.57. Six conduction edges by internal photoemission were from 0.4 eV too low to 1.4 eV too high. These figures are from before hydrogen was tethered to the anions in the melt. The channel's gap, which the barrier for electrons subtracts, is unchecked, as are the density, the permittivity and the bonds.", "properties": {}}, "caveats": ["The barriers rest on the dipoles of the film's faces, which the potential and the assumed amount of hydrogen set, and the standard errors leave that out. The potential feels no long-range field, and nothing keeps a film unpolarised. So a stack's barriers are for the film's middle, between faces whose own can differ by 2 eV. An insulator that is grown on a sheet may meet it quite differently, and its screening of the sheet's gap isn't included.", "A stack has a gap if r²SCAN gives it over 0.3 eV at its one k-point. The others are averaged in, and the mean is unsound if they are the majority.", "By our own rule, a cell is partly crystallised if its cations' strongest Bragg peak is over half a perfect crystal's. Glassy ones have 0.15 to 0.4 of it, and some lie between.", "The hybrid's gaps of these glasses can miss those of real films by about 2 eV either way. Silica's is 9.9 eV against a measured 8.9 (Afanas'ev and Stesmans, 2000).", "The quick quench leaves defects in some films, such as molecules of water, or silicon with under four anions."], "this_stack": {"electron_barrier_ev": 1.017, "hole_barrier_ev": 2.975, "r2scan_gap_at_one_k_point_ev": 2.247}, "mean_of_all_stacks": {"electron_barrier_ev": 0.631, "hole_barrier_ev": 3.361, "percent_with_a_gap": 100.0}, "partly_crystallised": false, "strongest_bragg_peak_of_the_cations": 0.243, "closest_pair_across_without_hydrogen": {"atoms": "Se–O", "angstrom": 3.12}, "hydrogens_on_no_anion": 0, "quench_ps": 14.1, "structure_from_learned_potential": {"lattice_angstrom": [[11.424, 0.0, 0.0], [-5.712, 9.894, 0.0], [0.0, 0.0, 25.905]], "sites_fractional": [["W", 0.1673, 0.6524, 0.0665], ["Se", 0.8353, 0.3197, 0.0023], ["Se", 0.8337, 0.319, 0.1304], ["W", 0.3351, 0.987, 0.0668], ["Se", 0.0014, 0.6529, 0.0024], ["Se", 0.0009, 0.6524, 0.1307], ["W", 0.1692, 0.1526, 0.0678], ["Se", 0.8355, 0.8201, 0.0025], ["Se", 0.8348, 0.8195, 0.1313], ["W", 0.336, 0.4864, 0.0669], ["Se", 0.0027, 0.153, 0.0043], ["Se", 0.0012, 0.1528, 0.1315], ["W", 0.5025, 0.8197, 0.0665], ["Se", 0.1682, 0.4857, 0.0029], ["Se", 0.1682, 0.4857, 0.1303], ["W", 0.5017, 0.3199, 0.0667], ["Se", 0.1687, 0.9865, 0.0032], ["Se", 0.1685, 0.9855, 0.1314], ["W", 0.6684, 0.6533, 0.0666], ["Se", 0.3342, 0.3186, 0.0031], ["Se", 0.3359, 0.3201, 0.1315], ["W", 0.8349, 0.9855, 0.0671], ["Se", 0.5017, 0.6528, 0.0024], ["Se", 0.5023, 0.6539, 0.1309], ["W", 0.6682, 0.1532, 0.0664], ["Se", 0.335, 0.8197, 0.0027], ["Se", 0.3342, 0.8188, 0.1301], ["W", 0.8344, 0.4861, 0.0665], ["Se", 0.5015, 0.1532, 0.0022], ["Se", 0.5018, 0.1532, 0.1306], ["W", 0.0013, 0.8195, 0.0669], ["Se", 0.668, 0.4864, 0.0024], ["Se", 0.6683, 0.4867, 0.1308], ["W", 0.0008, 0.3195, 0.067], ["Se", 0.6692, 0.9867, 0.0024], ["Se", 0.6687, 0.9866, 0.1304], ["O", 0.7446, 0.2702, 0.7372], ["O", 0.1065, 0.1718, 0.6005], ["O", 0.0203, 0.2434, 0.7091], ["O", 0.1523, 0.6124, 0.2408], ["O", 0.0372, 0.7416, 0.2988], ["O", 0.8351, 0.4683, 0.3338], ["O", 0.29, 0.1794, 0.5496], ["Hf", 0.6832, 0.3277, 0.8039], ["Ta", 0.0943, 0.2262, 0.8727], ["O", 0.0531, 0.0513, 0.8938], ["O", 0.3082, 0.7282, 0.5235], ["O", 0.8814, 0.6756, 0.6058], ["O", 0.3463, 0.9897, 0.5084], ["O", 0.9703, 0.1414, 0.5188], ["Ta", 0.2286, 0.8391, 0.5486], ["O", 0.3587, 0.6157, 0.808], ["Ta", 0.7094, 0.5884, 0.7581], ["Ta", 0.1456, 0.1605, 0.7378], ["O", 0.7518, 0.873, 0.6697], ["O", 0.8125, 0.024, 0.8026], ["O", 0.2296, 0.8028, 0.4234], ["Ta", 0.4264, 0.7662, 0.7544], ["O", 0.9848, 0.4258, 0.647], ["O", 0.7248, 0.9242, 0.3735], ["Ta", 0.0705, 0.0341, 0.5485], ["O", 0.0042, 0.1243, 0.3776], ["O", 0.301, 0.2996, 0.376], ["O", 0.087, 0.0068, 0.4761], ["O", 0.3345, 0.1212, 0.3093], ["Ta", 0.473, 0.0557, 0.2872], ["Ta", 0.3102, 0.2932, 0.6149], ["Ta", 0.3356, 0.0024, 0.7556], ["O", 0.9954, 0.286, 0.9016], ["Ta", 0.9211, 0.5312, 0.607], ["Ta", 0.0183, 0.5693, 0.2916], ["Ta", 0.7642, 0.299, 0.2986], ["O", 0.561, 0.5331, 0.8089], ["O", 0.1104, 0.9575, 0.3742], ["O", 0.7281, 0.6404, 0.688], ["Ta", 0.1717, 0.1466, 0.4097], ["O", 0.4586, 0.1222, 0.7118], ["Ta", 0.0342, 0.2945, 0.6343], ["Ta", 0.2928, 0.6801, 0.4471], ["O", 0.598, 0.3846, 0.7399], ["O", 0.7218, 0.9189, 0.4835], ["O", 0.8361, 0.2889, 0.8272], ["Ta", 0.7678, 0.7492, 0.6227], ["O", 0.9048, 0.3031, 0.4625], ["O", 0.8541, 0.1307, 0.6206], ["O", 0.2849, 0.3643, 0.8733], ["O", 0.451, 0.3632, 0.4699], ["O", 0.0582, 0.2241, 0.8033], ["O", 0.0827, 0.5226, 0.3463], ["O", 0.2919, 0.9237, 0.2651], ["O", 0.4896, 0.1531, 0.8109], ["O", 0.3861, 0.4404, 0.5713], ["Ta", 0.0814, 0.3546, 0.493], ["O", 0.4663, 0.844, 0.4409], ["O", 0.9781, 0.9987, 0.7307], ["O", 0.6165, 0.667, 0.5853], ["O", 0.525, 0.6515, 0.4791], ["O", 0.5761, 0.5987, 0.3878], ["O", 0.6306, 0.9123, 0.5866], ["O", 0.1664, 0.2674, 0.4592], ["Ta", 0.8413, 0.0866, 0.3439], ["O", 0.1197, 0.6763, 0.6105], ["Hf", 0.411, 0.4832, 0.423], ["O", 0.7294, 0.1486, 0.5314], ["Ta", 0.9335, 0.4545, 0.4059], ["O", 0.3632, 0.6663, 0.6156], ["Hf", 0.6778, 0.7727, 0.4274], ["O", 0.8924, 0.0616, 0.279], ["Ta", 0.152, 0.9377, 0.3016], ["O", 0.2336, 0.1654, 0.6799], ["O", 0.2789, 0.5072, 0.4912], ["O", 0.2258, 0.3818, 0.649], ["O", 0.4877, 0.8707, 0.6879], ["Hf", 0.8689, 0.2018, 0.7623], ["O", 0.5205, 0.9741, 0.2321], ["O", 0.8471, 0.7776, 0.4392], ["O", 0.8813, 0.913, 0.5728], ["O", 0.0745, 0.3789, 0.5627], ["O", 0.4623, 0.998, 0.354], ["O", 0.2992, 0.3525, 0.7593], ["Ta", 0.377, 0.4657, 0.8132], ["O", 0.9691, 0.6307, 0.4063], ["Ta", 0.7887, 0.9039, 0.7498], ["O", 0.3492, 0.9027, 0.6091], ["O", 0.8107, 0.7677, 0.784], ["O", 0.2756, 0.6482, 0.7164], ["O", 0.0935, 0.5189, 0.4517], ["O", 0.4776, 0.3089, 0.6403], ["O", 0.8626, 0.2721, 0.3601], ["Hf", 0.4154, 0.9825, 0.4281], ["Hf", 0.0307, 0.8072, 0.4386], ["Ta", 0.2873, 0.7501, 0.6517], ["O", 0.0703, 0.7523, 0.5068], ["O", 0.8157, 0.5315, 0.7888], ["O", 0.6482, 0.3557, 0.8764], ["Ta", 0.4268, 0.2074, 0.4979], ["O", 0.5632, 0.1627, 0.4589], ["O", 0.1302, 0.9287, 0.5793], ["O", 0.8987, 0.3967, 0.2502], ["O", 0.6909, 0.1068, 0.3027], ["Ta", 0.6626, 0.0055, 0.6499], ["O", 0.4015, 0.893, 0.7917], ["O", 0.7647, 0.4051, 0.4383], ["O", 0.5919, 0.7684, 0.7556], ["O", 0.2192, 0.0699, 0.7783], ["Ta", 0.607, 0.2863, 0.6782], ["Ta", 0.7863, 0.0216, 0.54], ["Hf", 0.4304, 0.6228, 0.5492], ["O", 0.7414, 0.0456, 0.7182], ["O", 0.589, 0.2972, 0.5384], ["O", 0.7626, 0.4313, 0.6473], ["O", 0.864, 0.4449, 0.5447], ["O", 0.5878, 0.2526, 0.2773], ["O", 0.2415, 0.8642, 0.7095], ["O", 0.0683, 0.9931, 0.2599], ["O", 0.3265, 0.5907, 0.3952], ["Ta", 0.7291, 0.2952, 0.4983], ["O", 0.3234, 0.1127, 0.4313], ["O", 0.6269, 0.146, 0.6419], ["H", 0.164, 0.5594, 0.2144], ["H", 0.4425, 0.9056, 0.2139], ["H", 0.356, 0.2046, 0.3272], ["H", 0.9634, 0.0377, 0.2694], ["H", 0.4688, 0.1394, 0.8472], ["H", 0.6873, 0.4198, 0.9039], ["H", 0.8764, 0.2936, 0.8611], ["H", 0.977, 0.9755, 0.9099]]}, "structure_after_r2scan": {"lattice_angstrom": [[11.424, 0.0, 0.0], [-5.712, 9.894, 0.0], [0.0, 0.0, 25.905]], "sites_fractional": [["W", 0.1519, 0.6065, 0.0741], ["Se", 0.8185, 0.2727, 0.0091], ["Se", 0.8168, 0.2709, 0.1382], ["W", 0.3182, 0.9401, 0.0735], ["Se", 0.9852, 0.6058, 0.0096], ["Se", 0.9848, 0.6063, 0.1385], ["W", 0.1518, 0.1062, 0.0741], ["Se", 0.8191, 0.7731, 0.0092], ["Se", 0.8187, 0.7732, 0.1384], ["W", 0.3189, 0.4396, 0.074], ["Se", 0.9852, 0.1068, 0.0099], ["Se", 0.9848, 0.106, 0.1386], ["W", 0.4859, 0.7731, 0.0734], ["Se", 0.1519, 0.4398, 0.0098], ["Se", 0.1513, 0.4391, 0.1381], ["W", 0.4847, 0.273, 0.0737], ["Se", 0.1508, 0.9393, 0.0093], ["Se", 0.1519, 0.9394, 0.1384], ["W", 0.6522, 0.6066, 0.0738], ["Se", 0.3178, 0.2728, 0.0093], ["Se", 0.3185, 0.2727, 0.1386], ["W", 0.8187, 0.9395, 0.0737], ["Se", 0.4851, 0.6057, 0.0092], ["Se", 0.4857, 0.6069, 0.1383], ["W", 0.6515, 0.1056, 0.0735], ["Se", 0.3182, 0.7728, 0.0093], ["Se", 0.3195, 0.7743, 0.1376], ["W", 0.8184, 0.4388, 0.074], ["Se", 0.4851, 0.1066, 0.009], ["Se", 0.4849, 0.1067, 0.138], ["W", 0.9851, 0.7729, 0.0739], ["Se", 0.6522, 0.4396, 0.0096], ["Se", 0.6517, 0.4395, 0.1384], ["W", 0.9843, 0.2725, 0.074], ["Se", 0.6523, 0.9395, 0.0089], ["Se", 0.6528, 0.9395, 0.1379], ["O", 0.7473, 0.2824, 0.7357], ["O", 0.1096, 0.1867, 0.5987], ["O", 0.0237, 0.257, 0.7071], ["O", 0.1765, 0.6201, 0.2444], ["O", 0.0489, 0.7537, 0.2951], ["O", 0.8426, 0.4824, 0.3303], ["O", 0.2927, 0.1947, 0.5478], ["Hf", 0.6886, 0.3423, 0.8021], ["Ta", 0.0984, 0.2309, 0.8718], ["O", 0.0872, 0.0668, 0.8912], ["O", 0.3106, 0.7438, 0.5212], ["O", 0.8878, 0.6923, 0.6046], ["O", 0.3505, 0.0065, 0.5064], ["O", 0.9757, 0.1566, 0.5166], ["Ta", 0.2318, 0.8557, 0.546], ["O", 0.3596, 0.6298, 0.8054], ["Ta", 0.711, 0.6022, 0.7564], ["Ta", 0.1466, 0.172, 0.737], ["O", 0.7539, 0.8872, 0.6665], ["O", 0.8089, 0.0328, 0.7992], ["O", 0.2339, 0.8186, 0.4211], ["Ta", 0.4265, 0.7769, 0.7525], ["O", 0.9894, 0.4413, 0.6449], ["O", 0.7304, 0.9377, 0.371], ["Ta", 0.0746, 0.05, 0.5461], ["O", 0.0098, 0.1373, 0.3743], ["O", 0.3065, 0.3144, 0.3734], ["O", 0.0929, 0.0239, 0.4737], ["O", 0.3395, 0.1338, 0.3061], ["Ta", 0.4792, 0.0638, 0.2837], ["Ta", 0.3128, 0.3076, 0.6132], ["Ta", 0.3393, 0.0159, 0.7527], ["O", 0.9874, 0.2711, 0.903], ["Ta", 0.9242, 0.5455, 0.6048], ["Ta", 0.0297, 0.5812, 0.2881], ["Ta", 0.7706, 0.314, 0.295], ["O", 0.5618, 0.5436, 0.8067], ["O", 0.1179, 0.9712, 0.3715], ["O", 0.7298, 0.6558, 0.686], ["Ta", 0.1752, 0.1609, 0.4068], ["O", 0.4617, 0.1359, 0.7086], ["Ta", 0.037, 0.3086, 0.6323], ["Ta", 0.2984, 0.6965, 0.4454], ["O", 0.6006, 0.3977, 0.7375], ["O", 0.728, 0.934, 0.4815], ["O", 0.8393, 0.299, 0.8261], ["Ta", 0.7718, 0.7639, 0.6203], ["O", 0.9086, 0.3195, 0.4597], ["O", 0.8573, 0.145, 0.6175], ["O", 0.2843, 0.3799, 0.872], ["O", 0.452, 0.3797, 0.4688], ["O", 0.0563, 0.2268, 0.802], ["O", 0.0865, 0.535, 0.3456], ["O", 0.2973, 0.9406, 0.2594], ["O", 0.4919, 0.1667, 0.8075], ["O", 0.39, 0.455, 0.5693], ["Ta", 0.0853, 0.3706, 0.4906], ["O", 0.4704, 0.8614, 0.4388], ["O", 0.9795, 0.01, 0.7274], ["O", 0.6222, 0.6815, 0.5819], ["O", 0.527, 0.6681, 0.4762], ["O", 0.5806, 0.6135, 0.3851], ["O", 0.6338, 0.9268, 0.5839], ["O", 0.1685, 0.2844, 0.455], ["Ta", 0.8457, 0.1001, 0.3408], ["O", 0.124, 0.6906, 0.6074], ["Hf", 0.415, 0.4978, 0.4196], ["O", 0.7339, 0.1638, 0.5275], ["Ta", 0.9383, 0.4688, 0.4032], ["O", 0.3688, 0.6824, 0.6129], ["Hf", 0.6826, 0.7875, 0.425], ["O", 0.9, 0.0794, 0.2762], ["Ta", 0.158, 0.9512, 0.2979], ["O", 0.2359, 0.1827, 0.6784], ["O", 0.2821, 0.5224, 0.4894], ["O", 0.2291, 0.3978, 0.6466], ["O", 0.4915, 0.886, 0.6851], ["Hf", 0.8723, 0.2135, 0.7608], ["O", 0.5165, 0.9498, 0.2407], ["O", 0.8513, 0.7921, 0.4372], ["O", 0.8858, 0.9282, 0.5704], ["O", 0.0768, 0.3924, 0.5605], ["O", 0.4646, 0.014, 0.3516], ["O", 0.2976, 0.3637, 0.7592], ["Ta", 0.378, 0.4793, 0.8124], ["O", 0.9722, 0.645, 0.4044], ["Ta", 0.7902, 0.9148, 0.7463], ["O", 0.3531, 0.9175, 0.6063], ["O", 0.812, 0.7809, 0.7826], ["O", 0.2784, 0.6614, 0.7127], ["O", 0.0974, 0.5346, 0.4501], ["O", 0.481, 0.3238, 0.6384], ["O", 0.8671, 0.2858, 0.3576], ["Hf", 0.4184, 0.9989, 0.4256], ["Hf", 0.0352, 0.8219, 0.4355], ["Ta", 0.2904, 0.7646, 0.6489], ["O", 0.0737, 0.7685, 0.5042], ["O", 0.8191, 0.5454, 0.7856], ["O", 0.6577, 0.3724, 0.8734], ["Ta", 0.4298, 0.2238, 0.4958], ["O", 0.5668, 0.1789, 0.4565], ["O", 0.1335, 0.9437, 0.5773], ["O", 0.9101, 0.4085, 0.248], ["O", 0.6966, 0.1208, 0.3006], ["Ta", 0.663, 0.0186, 0.6477], ["O", 0.4038, 0.9059, 0.789], ["O", 0.7674, 0.4189, 0.435], ["O", 0.5926, 0.7802, 0.7519], ["O", 0.2198, 0.0789, 0.776], ["Ta", 0.61, 0.3008, 0.6764], ["Ta", 0.7905, 0.0373, 0.5381], ["Hf", 0.434, 0.6366, 0.5469], ["O", 0.748, 0.0609, 0.7146], ["O", 0.5922, 0.313, 0.5359], ["O", 0.7673, 0.4464, 0.6456], ["O", 0.866, 0.4602, 0.5424], ["O", 0.5941, 0.26, 0.2708], ["O", 0.2459, 0.8775, 0.7063], ["O", 0.0696, 0.0041, 0.2579], ["O", 0.329, 0.6047, 0.3934], ["Ta", 0.7324, 0.3111, 0.4955], ["O", 0.3291, 0.1304, 0.4295], ["O", 0.6311, 0.1618, 0.6394], ["H", 0.2194, 0.5696, 0.234], ["H", 0.4365, 0.8749, 0.2256], ["H", 0.3602, 0.2166, 0.3242], ["H", 0.9677, 0.0503, 0.2669], ["H", 0.4688, 0.1477, 0.8436], ["H", 0.6799, 0.404, 0.9082], ["H", 0.8739, 0.2964, 0.8605], ["H", 0.0364, 0.9951, 0.9156]]}, "definitions": "The barrier for holes is the channel's valence edge less the insulator's, and that for electrons is the insulator's conduction edge less the channel's. By our own rule, the glass's valence edge passes over one filled level for every 20 anions, which in oxides usually puts it 0.2 to 0.7 eV under the highest, and with nitrogen can put it further. Its conduction edge passes over up to as many empty levels that are spread over fewer than ten atoms.", "run_times": ["r²SCAN and HSE06 on the channel in our DFT code, 2 runs (3 to 12 atoms): 24 to 45 s each on 16 vCPUs (AMD EPYC, Intel Xeon).", "melt, quench and vibrations of the glass with PET-MAD, 6 runs (102 atoms): 1,448 to 2,273 s each on 4 vCPUs (AMD EPYC).", "r²SCAN relaxation of the glass in our DFT code, 6 runs (102 atoms): 154 to 651 s each on 16 vCPUs (AMD EPYC, Intel Xeon).", "levels of the glass in our DFT code, once with HSE06 and twice with dielectric-dependent PBE0, 6 runs (102 atoms): 283 to 591 s each on 16 vCPUs (AMD EPYC, Intel Xeon).", "melt and quench of the film with PET-MAD, 16 runs (131 atoms): 1,069 to 2,166 s each on 4 vCPUs (AMD EPYC, Intel Xeon).", "relaxation of the sheet on the film with PET-MAD and D3, 16 runs (167 atoms): 312 to 773 s each on 4 vCPUs (AMD EPYC, Intel Xeon).", "r²SCAN+rVV10 relaxation of the stack in our DFT code, 16 runs (167 atoms): 87 to 355 s each on 16 vCPUs (AMD EPYC, Intel Xeon)."]}